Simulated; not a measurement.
{"formula": "BaSrNi2P2", "space_group": "P-3m1", "property": "electric field gradients and quadrupole couplings", "method": {"name": "r²SCAN", "program": "dft", "known_error": "In our tests on 74 crystals, none a known magnet or with a U, 83 quadrupole couplings lay typically 10% from the measured ones, but small ones can be far off, and in four salts with nearly degenerate d orbitals Fe's Mössbauer splittings were mostly 1.6 to 3 times too large."}, "notes": ["The gradients are for atoms at rest. Vzz is the tensor's principal value of largest size. A coupling is the size of eQVzz/h, for the isotope's tabulated quadrupole moment Q (Stone, IAEA, INDC(NDS)-0833, 2021).", "The gradients are those of the magnetic state, whose order, uneven filling of the orbitals or slight distortion can give a site a gradient or an asymmetry that the structure's symmetry forbids. Where it makes a site's atoms differ, the largest is given. An NQR line leaves out the hyperfine field of that order, which would split it."], "caution": "Some of these results are doubtful; see the notes after them.", "structure": {"cell": {"a": 3.937, "c": 9.345}, "sites": [["Ba", "1a", 0, 0, 0], ["Sr", "1b", 0, 0, 0.5], ["Ni", "2d", "1/3", "2/3", 0.2588], ["P", "2d", "1/3", "2/3", 0.7382]], "relaxed_in": "r²SCAN", "starting_structure": "a calculated one from the Alexandria database"}, "values": {"sites": {"Ba": {"Vzz_1e21_V_per_m2": -18.5, "asymmetry": 0.0, "Vzz_axis": "along c", "isotope": "137Ba", "quadrupole_coupling_size_MHz": 106, "highest_NQR_line_MHz": 52.9}, "Sr": {"Vzz_1e21_V_per_m2": -5.11, "asymmetry": 0.0, "isotope": "87Sr", "quadrupole_coupling_size_MHz": 37.7, "highest_NQR_line_MHz": 6.28}, "Ni": {"Vzz_1e21_V_per_m2": null}, "P": {"Vzz_1e21_V_per_m2": -1.28, "asymmetry": 0.0}}}, "ground_state": {"method": "r²SCAN", "program": "dft", "energy_above_hull_meV_per_atom": 109, "magnetic_order": "ferromagnetic", "kind_of_order_is_decided_in_this_method": false}, "notes_on_the_results": {"notes": ["In 10²¹ V/m², Vzz comes out as +1.21 (asymmetry 0.00) at Ni. That isn't given as a value, since it changes much with the k-points.", "At Sr and P, a coarser mesh of k-points may change the gradient by up to a quarter, or by 0.04 × 10²¹ V/m² where it is small.", "The remaining notes are on the crystal's structure and ground state.", "The magnetic order is undecided, since the lowest states are too close to rank with confidence. DFT often gives a metal weak moments that the real one lacks, so this one's may not be real."]}, "run_times": {"this_property": ["r²SCAN single point with electric field gradients, 2 runs (6 atoms, spin-polarised): 37 s (1,792 k-points) and 42 s (3,087 k-points) on 16 vCPUs (AMD EPYC)."]}}